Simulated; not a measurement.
{"formula": "RuP2", "space_group": "Pnnm", "property": "point defect", "of": {"defect": "P vacancy"}, "method": {"name": "HSE06 supercell at one k-point, with the atoms held where r²SCAN left them after a search in PBEsol, and corrected for its size", "program": "VASP 6.6.1, with our DFT code for the band gap and the permittivities, and pydefect 0.10.1 for the correction", "known_error": "This sort of defect wasn't checked systematically, but donors' levels deeper than 0.1 eV were 0.3 eV from measured ones on average, and anion vacancies' 0.5 eV."}, "notes": ["Charges from +3 to −3 were calculated, in a supercell of 48 atoms whose images lie 9.7 Å apart. There, at one mean-value k-point, away from Γ, VASP relaxed 18 defect structures with PBEsol, and then, with r²SCAN, the best at each charge that the defect held. A relaxation stops, often at its first step in the second functional, once it is predicted to gain under 4 meV more in the first or 8 meV in the second, and that gain is counted. One that runs out of steps may have up to 50 meV left. The size correction (after Kumagai and Oba) uses a static permittivity of 26 to 33 by axis."], "caution": "Some of these results are doubtful; see the notes after them.", "structure": {"cell": {"a": 5.116, "b": 5.902, "c": 2.896}, "sites": [["Ru", "2a", 0, 0, 0], ["P", "4g", 0.1628, 0.3736, 0]], "relaxed_in": "r²SCAN", "starting_structure": "a measured one from the Crystallography Open Database"}, "values": {"host_band_gap_eV": 1.06}, "ground_state": {"method": "r²SCAN", "program": "our DFT code", "energy_above_hull_meV_per_atom": 0, "magnetic_order": "none"}, "notes_on_the_results": {"notes": ["VASP then ran HSE06 on five of the defect's structures and on the perfect cell, with the atoms held. Those are the states that were stable in r²SCAN or might become so, and the hybrid hasn't tested any other charge. The valence-band top is the perfect cell's highest level, moved by r²SCAN's step from its k-point to the true top, and the gap of 1.1 eV is HSE06's by our DFT code.", "The study in r²SCAN has these doubts. A separate search, for the crystal's doping limits, found this defect lower, with a formation energy at the valence-band top of 3.11 eV at a charge of +1. So which charges are stable isn't settled, nor is any level or energy that this undercuts. Whether a charge more positive than 0 is stable isn't known, since that turns on an energy that this method can't give. The hybrid ran only on its structures, so a level beside a charge of +1 and −1 isn't settled here either.", "A carrier is widely spread in the hybrid. In so small a cell its exchange with itself and the size correction then make its level too deep, so that isn't settled.", "A charge of +1 or +2 isn't counted, since its last carriers may belong to the host, and stay near the defect only in so small a cell. But it may be a real state of the defect.", "As the Fermi level rises through the gap, the defect's charge seems to go from +2 to +1, then −1. (+2/+1) isn't settled, and came out 0.07 eV above the valence-band top and 0.99 eV below the conduction-band bottom. (+1/−1) isn't settled: at a charge of 0, not every starting structure settled in the search for a distortion that traps its electron. Whatever that state's energy, the charges +1 and −1 cross 0.65 eV above the valence-band top and 0.41 eV below the conduction-band bottom, so the donor level is at least that deep. The charge of −1 may not be stable at all, since the state at a charge of 0 may lie lower.", "Counting from the valence-band top, the study from r²SCAN's energies, in the same gap, has (+1/−1) unsettled at 0.23 eV. Not all of that study's levels are settled.", "At a charge of +1, its nearest P (at first 2.24 Å away) moves about 0.35 Å outwards, and its 3 nearest Ru (at first 2.37 Å away) move about 0.1 Å outwards. At a charge of +2, with one unpaired electron and 57% of the atoms' spin on five Ru and one P, its nearest P (at first 2.24 Å away) moves about 0.35 Å outwards, and its 3 nearest Ru (at first 2.37 Å away) move about 0.1 Å outwards. At a charge of −1, its nearest P (at first 2.24 Å away) moves about 0.35 Å outwards, and its 3 nearest Ru (at first 2.37 Å away) move about 0.1 Å outwards.", "At a charge of +2 a carrier has a wide orbital, which in so small a cell gains up to 0.19 eV too much by exchange with itself, so it may be bound that much less.", "This method has missed carriers that trap themselves on low-spin Co in its oxides, so it may miss one on Ru here, and a level near a band edge may in truth be deeper. That near the valence-band top, and at so high a charge, (+2/+1) may not lie in the gap at all, given the error of the correction for the cell's size. Not every starting structure settled in the search for a distortion that traps an electron at a charge of +1, so a lower state at a charge of 0 may have been missed.", "The remaining notes are on the crystal's structure and ground state.", "At its size, the gap in r²SCAN is typically 20 to 40% too narrow, by our tests, and can be under half the real one."]}, "run_times": {"this_property": ["Our DFT code, r²SCAN single point (6 atoms, 108 k-points): 4 s on 4 vCPUs (AMD EPYC).", "Our DFT code, HSE06 single point with band energies (6 atoms, 250 k-points, bands at 5 k-points): 52 s on 16 vCPUs (AMD EPYC).", "Our DFT code, r²SCAN single point with band energies (6 atoms, 250 k-points, bands at 4 k-points): 5 s on 4 vCPUs (AMD EPYC).", "Our DFT code, r²SCAN DFPT Γ-point phonons, permittivity and Born charges with their ground state (6 atoms, 270 k-points, further k-points of its own for the field's response): 18 s on 16 vCPUs (AMD EPYC).", "pydefect, finite-size charge corrections, 27 runs: 2 to 5 s each on 4 vCPUs, summing to 75 s.", "Its runs, timed or not, include those on the perfect crystal, and the semilocal search for the defect's structures."]}}